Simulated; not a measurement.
{"formula": "La(SH)3", "space_group": "P6_3/m", "property": "effective masses", "method": {"name": "r²SCAN without spin–orbit coupling or phonons, as the bare bands' conductivity masses, averaged over each edge's carriers at 300 K", "program": "The DFT code and BoltzTraP2 26.3.1", "known_error": "In our tests against HSE06 with spin–orbit coupling, r²SCAN's mean masses were 8% off for the electrons of 12 semiconductors and 13% off for the holes of nine, which were mostly too light."}, "notes": ["A carrier's mass is the harmonic mean over directions.", "The distance to the next band is the least at one k-point, among the states within 0.1 eV of the edge.", "The remaining notes are on the crystal's structure and ground state.", "The gap in r²SCAN is typically 20 to 30% too narrow, by our tests."], "values": {"electron_mass_mₑ": 1.2, "electron_masses_by_direction_mₑ": {"in the ab plane": 1.2, "along c": 1.2}, "electron_density_of_states_mass_mₑ": 1.4, "effective_density_of_conduction_states_at_300_K_per_cm3": 4.4e+19, "conduction_bottom_at": "Γ", "distance_to_the_next_conduction_band_eV": 0.21, "hole_mass_mₑ": 0.76, "hole_masses_by_direction_mₑ": {"in the ab plane": 1.1, "along c": 0.46}, "hole_density_of_states_mass_mₑ": 0.78, "effective_density_of_valence_states_at_300_K_per_cm3": 1.7e+19, "valence_top_at": "Γ", "distance_to_the_next_valence_band_eV": 0.7}, "structure": {"cell": {"a": 8.043, "c": 4.456}, "sites": [["La", "2c", "1/3", "2/3", 0.25], ["H", "6h", 0.25, 0.1089, 0.25], ["S", "6h", 0.4026, 0.0834, 0.25]], "relaxed_in": "r²SCAN", "starting_structure": "a calculated one, made by putting other elements into a structure from the Materials Project or the Crystallography Open Database and relaxing it with the learned potential PET-OMat"}, "ground_state": {"method": "r²SCAN", "program": "dft", "energy_above_hull_meV_per_atom": 0, "magnetic_order": "none"}, "run_times": {"this_property": ["r²SCAN single point with band energies (14 atoms, 45 k-points, bands at 25 k-points): 8 s on 4 vCPUs (AMD EPYC).", "r²SCAN single point with band energies, 4 runs (14 atoms, 45 k-points): from 5 s (bands at 120 k-points) to 11 s (bands at 320 k-points) on 16 vCPUs, summing to 33 s.", "BoltzTraP2, band interpolation and Boltzmann transport (14 atoms, 5 bands, 220 irreducible k-points): 4 s on 4 vCPUs (Intel Xeon).", "Together these used 9.6 vCPU-minutes."]}}